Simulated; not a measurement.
{"formula": "BaCdZn2F8", "space_group": "P-1", "property": "refractive index and optical absorption", "method": {"name": "r²SCAN by independent particles, moved to HSE06's gap, without excitons, local fields, phonons or spin–orbit coupling", "program": "dft", "known_error": "In our tests on 54 crystals with direct gaps over 1.2 eV, it missed the refractive index measured below the gap by 3% on average, while Abbe numbers were about a quarter too high, and absorption near the edge was often only half the measured."}, "notes": ["The onsets rest on HSE06's gap, which is too narrow in such halides, and leave out excitons, which lower a real edge and so take back part of that error. In our tests on five, that gap lay from 1.5 eV under the measured edge of absorption to 0.3 above it.", "The remaining notes are on the crystal's structure and ground state.", "The gap of a halide in r²SCAN is typically 25 to 35% too narrow, by our tests."], "values": {"refractive_index_at_long_wavelengths": 1.5, "electronic_permittivity": 2.26, "refractive_index_at_589_nm": 1.51, "refractive_index_at_589_nm_by_polarisation": {"at 36° from b": 1.5, "at 54° from b": 1.52, "at 34° from c": 1.52}, "birefringence_at_long_wavelengths": 0.022, "birefringence_at_589_nm": 0.023, "abbe_number": 79, "onset_of_direct_absorption_at_1_per_μm_eV": 6.82, "onset_above_band_gap_eV": 0.71, "onset_of_direct_absorption_at_10_per_μm_eV": 7.43, "direct_absorption_at_589_nm_per_μm": 0, "efficiency_of_an_ideal_solar_cell_0.5_μm_thick_by_direct_absorption_percent": 0.0}, "structure": {"cell": {"a": 4.134, "b": 5.243, "c": 8.276, "alpha": 95.45, "beta": 90.24, "gamma": 98.56}, "sites": [["Ba", "1a", 0, 0, 0], ["Cd", "1b", 0, 0, 0.5], ["Zn", "2i", 0.4324, 0.5541, 0.6888], ["F", "2i", 0.0846, 0.2846, 0.3089], ["F", "2i", 0.1384, 0.2451, 0.7356], ["F", "2i", 0.4183, 0.7357, 0.4886], ["F", "2i", 0.4402, 0.7226, 0.9081]], "relaxed_in": "r²SCAN", "starting_structure": "a calculated one from the Alexandria database"}, "ground_state": {"method": "r²SCAN", "program": "dft", "energy_above_hull_meV_per_atom": 83, "magnetic_order": "none"}, "notes_on_the_results": {"notes": ["Every transition is moved up by 1.68 eV, which makes the least direct gap 6.35 eV, as in HSE06. The band gap in HSE06 is 6.10 eV, and without phonons nothing is absorbed between the two.", "The transition across r²SCAN's least direct gap, at Γ, is forbidden or nearly so: its Kane energy 2|p|²/m is under 0.01 eV. The first transition at that point whose mean Kane energy is 1 eV or more lies 0.69 eV higher.", "Direct absorption that is under 1 per μm, but can still matter in a thick piece, begins at the least direct gap of 6.35 eV.", "Some polarisation reaches 1 per μm at 6.60 eV, and at 7.05 eV all of them do, a spread of 0.45 eV. The first polarisation lies perpendicular to the ac plane and the last at 35° from c, 78° apart."]}, "run_times": {"this_property": ["HSE06 single point with band energies (12 atoms, 30 k-points, bands at 7 k-points): 22 s on 16 vCPUs (Intel Xeon).", "r²SCAN single point with independent-particle optics (12 atoms, 108 k-points, 98 bands, k·p interpolation between the k-points): 1.7 min on 4 vCPUs (Intel Xeon).", "r²SCAN single point with independent-particle optics (12 atoms, 108 k-points, 1 k-point for the optics, 29 empty bands): 37 s on 4 vCPUs (Intel Xeon).", "Together these used 15 vCPU-minutes."]}}